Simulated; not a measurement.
{"formula": "Na2BaFeV2O8", "space_group": "C2/m", "property": "magnetic ground state among collinear orders", "method": {"name": "r²SCAN+U (U = 2.5 eV on Fe and 1 eV on V)", "program": "dft", "known_error": "On oxides and halides with a U in our tests, it told rightly whether a magnet has a net moment or is an antiferromagnet in 158 of 184, missed measured ordered moments by 0.3 μB on average, and gave an order to 10 of 11 that really have none. Its competing phases and elements may have used one too. Put on one zero, their energies agreed within 0.13 meV per atom in nine of ten, but about one magnetic run in fifty ended in another state."}, "notes": ["The moments are spins alone, and a site's is that within a sphere whose radius is about 0.4 of its atom's shortest bond.", "In our tests on oxides, the gap in r²SCAN with a U missed measured ones by 0.5 eV on average, and was about as often too wide as too narrow.", "With a U, an order of the d orbitals can distort a crystal far more than it really does."], "caution": "Some of these results are doubtful; see the notes after them.", "structure": {"cell": {"a": 9.767, "b": 5.564, "c": 7.066, "beta": 90.02}, "sites": [["Na", "4i", 0.3366, 0, 0.6624], ["Ba", "2a", 0, 0, 0], ["Fe", "2c", 0, 0, 0.5], ["V", "4i", 0.333, 0, 0.2273], ["O", "4i", 0.1692, 0, 0.3132], ["O", "4i", 0.335, 0, 0.9883], ["O", "8j", 0.085, 0.2517, 0.683]], "relaxed_in": "r²SCAN+U (U = 2.5 eV on Fe and 1 eV on V)", "starting_structure": "a measured one from the Crystallography Open Database"}, "values": {"magnetic_order": "ferromagnetic", "kind_of_order_is_decided_in_this_method": false, "net_moment_μB_per_formula_unit": 4.0, "magnetisation_T": 0.24, "site_moments_μB": {"Fe": 3.46, "V": 0.04}, "list_of_orders": [{"order": "spins opposed in none of the Fe–Fe pairs at 5.56 Å, none at 5.62 Å and all at 7.07 Å", "energy_meV_per_magnetic_atom": -0.1}, {"order": "parallel spins", "energy_meV_per_magnetic_atom": 0}, {"order": "spins opposed in all of the Fe–Fe pairs at 5.56 Å, half at 5.62 Å and all at 7.07 Å", "energy_meV_per_magnetic_atom": 0.7}, {"order": "spins opposed in all of the Fe–Fe pairs at 5.56 Å, half at 5.62 Å and none at 7.07 Å", "energy_meV_per_magnetic_atom": 0.8}]}, "ground_state": {"method": "r²SCAN+U", "program": "dft", "energy_above_hull_meV_per_atom": 0}, "notes_on_the_results": {"notes": ["By their coarse meshes of k-points, the list's energies can be several meV off.", "The crystal's structure is within 0.1 Å of space group P-3m1.", "The crystal's relaxation began in space group P-3m1 with 14 atoms in the primitive cell, and didn't keep that symmetry.", "The magnetic order is undecided, since the lowest states are too close to rank with confidence. One of them has opposed spins and no net moment, and the values are for another.", "No state is clearly lower than this one, of those found from seven collinear starts. The list's distances and energies, per Fe, are from rougher runs with fewer k-points, on the structure relaxed from parallel spins. With the full k-points, and relaxed only where that promised a gain, the best other state lies 0.1 meV per Fe lower. That is so slight that parallel spins are shown by convention. The gap depends on the order: in r²SCAN+U and on the same k-points, another state, with opposed spins and no net moment, has a gap that is 0.07 eV wider. In the rougher runs, an opposed order at +0.9 meV per Fe has a gap in r²SCAN+U that is 0.27 eV wider than parallel spins'. The list leaves out further states, from +0.9 up.", "The electrons with a U may settle in several states, and this is the lowest that a search found in this cell. The orbitals with a U have less symmetry than the starting structure, and the atoms were free to follow. A run that starts from free atoms' orbitals, with high parallel spins, ends instead in a metal. That lies 41 meV per atom above the lowest state that a search of the orbitals finds, with both on a starting guess that a learned potential had relaxed and DFT hadn't."]}}